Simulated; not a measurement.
{"formula": "LiPaF6", "space_group": "R-3", "property": "band gap", "method": {"name": "HSE06, without phonons or spin–orbit coupling, but for the values that name the coupling", "program": "dft", "known_error": "In our three tests on gaps that end in an empty f level, HSE06 without spin–orbit coupling lay 0 to 1.1 eV above the measured optical gap."}, "notes": ["The change that spin–orbit coupling makes to the gap is from HSE06 made self-consistent with it.", "Coordinates of k are in the reciprocal axes of the conventional cell.", "The remaining notes are on the crystal's structure and ground state.", "Few compounds of Pa have been made, so a missing competing phase is likelier than usual."], "structure": {"cell": {"a": 5.208, "c": 14.435}, "sites": [["Li", "3a", 0, 0, 0], ["Pa", "3b", 0, 0, 0.5], ["F", "18f", 0.0338, 0.3453, 0.5844]], "relaxed_in": "r²SCAN", "starting_structure": "a calculated one from the Open Quantum Materials Database"}, "values": {"band_gap_eV": 6.69, "gap_type": "direct", "valence_top_at": "zone-boundary point k = (0.5, 0, 0.5)", "conduction_bottom_at": "zone-boundary point k = (0.5, 0, 0.5)", "least_direct_gap_eV": 6.69, "band_gap_with_spin_orbit_eV": 6.43, "least_direct_gap_with_spin_orbit_eV": 6.43}, "ground_state": {"method": "r²SCAN", "program": "dft", "energy_above_hull_meV_per_atom": 0, "band_gap_eV": 4.8, "band_gap_with_spin_orbit_eV": 4.55, "magnetic_order": "none"}, "run_times": {"this_property": ["HSE06 single point (8 atoms, 4×4×4 k-mesh): 11 s on 16 vCPUs (AMD EPYC).", "HSE06 single point with band energies (8 atoms, 50 k-points, bands at 1 k-point): 14 s on 16 vCPUs (AMD EPYC).", "HSE06+SOC single point with band energies (8 atoms, 50 k-points, bands at 1 k-point): 58 s on 16 vCPUs (AMD EPYC).", "Together these used 22 vCPU-minutes."]}}